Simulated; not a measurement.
{"formula": "GeSi", "space_group": "F-43m", "property": "point defect", "of": {"defect": "Ni on Si's site"}, "method": {"name": "DD-RSH-CAM supercell at one k-point, with the atoms relaxed from where r²SCAN left them after a search in PBEsol, and corrected for its size, with r²SCAN's changes of energy in a larger supercell of 128 atoms", "program": "VASP 6.6.1, with our DFT code for the band gap and the permittivities, and pydefect 0.10.1 for the correction", "known_error": "Only four levels of V to Ni in semiconductors were checked, which were 0.5 eV from measured ones on average and up to 1.2; those tests had no larger supercell and no relaxation in the hybrid. This method failed a later check on 3d metals on a host atom's site, though it would have passed without the cases in Ge. It missed 4 of 13 measured levels, and we allowed at most a fifth. With each missed one put at a band edge, it was off by 27% of the gap on average, and a guess of mid-gap by 28%. That leaves out 32 more, which it hadn't settled or hadn't been run for. Of the 8 in hosts other than Ge it missed 1, and was off by 19%, against that guess's 23%."}, "notes": ["VASP then relaxed the perfect cell and five of the defect's structures in DD-RSH-CAM, on the same lattice. The perfect cell's atoms hardly moved. The valence-band top is the perfect cell's highest level, moved by r²SCAN's step from its k-point to the true top, and the gap of 1.0 eV is DD-RSH-CAM's by our DFT code. DD-RSH-CAM's share of exact exchange falls from 100% at short range to 8% at long range, which is the inverse of the crystal's electronic permittivity, and is half way between at 0.4 Å.", "Where Ni has a partly filled d or f shell, its levels are less sure, since its starting structures and spins come from semilocal functionals, and a hybrid too can misplace such a shell.", "Only the nearest neighbours are listed, so longer bonds may be left out."], "caution": "Some of these results are doubtful; see the notes after them.", "values": {"host_band_gap_eV": 1.01, "stable_charges": [0, -1], "further_charges_may_be_stable": true, "transition_levels": [{"charges": "0/-1", "above_valence_band_eV": null, "below_conduction_band_eV": null}]}, "structure": {"cell": {"a": 5.545}, "sites": [["Ge", "4a", 0, 0, 0], ["Si", "4c", 0.25, 0.25, 0.25]], "relaxed_in": "r²SCAN", "starting_structure": "a calculated one from the Materials Project"}, "ground_state": {"method": "r²SCAN", "program": "our DFT code", "energy_above_hull_meV_per_atom": 13, "magnetic_order": "none"}, "notes_on_the_results": {"notes": ["Charges from 0 to −4 were calculated, in a supercell of 54 atoms whose images lie 11.8 Å apart. There, at one mean-value k-point, away from Γ, VASP relaxed 26 defect structures with PBEsol, and then, with r²SCAN, the best at each charge that the defect held. A relaxation stops, often at its first step in the second functional, once it is predicted to gain under 4 meV more in the first or 8 meV in the second, and that gain is counted. One that runs out of steps may have up to 50 meV left. The size correction (after Kumagai and Oba) uses a static permittivity of 13.0.", "With r²SCAN, VASP also relaxed the states that are stable or nearly so in a larger supercell, of 128 atoms whose images lie 15.7 Å apart, and corrected them likewise. That changed their energies by +0.16 eV at 0, +0.19 eV at −1, +0.20 eV at −2 and +0.04 eV at −3. DD-RSH-CAM wasn't run in that cell, and its energies at those charges are given the same changes.", "As the Fermi level rises through the gap, the defect's charge goes from 0 to −1. (0/−1) isn't settled: at a charge of 0, a further hole may well be held like the one before it, but this method can't show by how much. It isn't known whether the defect can turn positive.", "Counting from the valence-band top, the study from r²SCAN's energies, in HSE06's gap of 1.1 eV, has (0/−1) at 0.59 eV; (−1/−2) at 1.07 eV. That puts (0/−1) 0.51 eV and (−1/−2) 0.03 eV below HSE06's conduction-band bottom.", "At a charge of −1, with one unpaired electron and 77% of the atoms' spin on one Ni, it has 4 Ge at 2.37 to 2.44 Å, where Si had 4 Ge at 2.40 Å.", "The defect's own relaxation in DD-RSH-CAM gained 0.10 eV at 0, 0.38 eV at −1, 0.20 eV at −2, 0.17 eV at −3 and 0.04 eV at −4.", "These further numbers aren't settled. By DD-RSH-CAM's own states, at 0, −1, −2, −3 and −4, (0/−1) lies 0.97 eV inside the valence band.", "In r²SCAN another spin lay about as low at a charge of 0 and −2. The hybrid may not have been run with that spin, so such a charge may be more stable than it seems here.", "Another form of this crystal is 5 meV per atom lower, so this one may be unstable to a distortion that this supercell can't hold.", "The functionals r²SCAN, HSE06 and DD-RSH-CAM agree that this defect can turn negative (an acceptor level), but not on its charges: in r²SCAN it is stable at a charge of 0, −1 and −2; in HSE06 and DD-RSH-CAM at 0 and −1. A level counts here however deep it is, and needn't dope the crystal. Further charges may be stable in each. The one level that can be compared is (0/−1): r²SCAN and HSE06 put it 54% and 49% of the way up their gaps, and differ by 5% of the gap. Levels that aren't settled in DD-RSH-CAM are left out of this comparison, and the functionals may differ more on those. These results aren't independent: each hybrid starts from r²SCAN's structures and spins and tries no other charge, and r²SCAN takes HSE06's band edges.", "Across a series of dopants on Si's site in this crystal, r²SCAN, HSE06 and DD-RSH-CAM mostly agree on the trend of the levels that all three give as values. Among 7 dopants, 18 pairs of those levels have the same charges and lie at least 5% of the gap apart in some functional, and all three put 15 of these pairs in the same order. That leaves out any level that one of them doesn't settle, on which they may agree less. On whether a dopant can turn positive, negative, both or neither anywhere in the gap, they agree for 11 of the 14 whose stable charges all three give.", "The remaining notes are on the crystal's structure and ground state.", "At its size, the gap in r²SCAN is typically 20 to 40% too narrow, by our tests, and can be under half the real one."]}, "run_times": {"this_property": ["Our DFT code, r²SCAN DFPT permittivity and Born charges with their ground state (2 atoms, 7×7×7 k-mesh, 10×10×10 k-mesh for the density and further k-points of its own for the field's response): 20 s on 4 vCPUs (Intel Xeon Platinum 8488C).", "Our DFT code, RPA@r²SCAN dielectric matrix at one q-point with its ground state (2 atoms, 2×2×2 k-mesh, 383 empty bands, 150 eV screening cutoff): 2 s on 4 vCPUs (AMD EPYC).", "Our DFT code, DD-RSH-CAM single point (2 atoms, 7×7×7 k-mesh): 4 s on 16 vCPUs (AMD EPYC).", "Our DFT code, DD-RSH-CAM's screened stand-in single point with band energies (2 atoms, 7×7×7 k-mesh, bands at 3 k-points): 7 s on 16 vCPUs (AMD EPYC).", "Our DFT code, r²SCAN single point (2 atoms, 6×6×6 k-mesh): 2 s on 4 vCPUs (AMD EPYC 9R05).", "Our DFT code, HSE06 single point with band energies (2 atoms, 7×7×7 k-mesh, bands at 3 k-points): 6 s on 16 vCPUs (AMD EPYC).", "Our DFT code, r²SCAN single point with band energies (2 atoms, 432 k-points, bands at 4 k-points): 3 s on 4 vCPUs (Intel Xeon 6975P-C).", "Our DFT code, r²SCAN DFPT Γ-point phonons, permittivity and Born charges with their ground state (2 atoms, 7×7×7 k-mesh, 10×10×10 k-mesh for the density and further k-points of its own for the field's response): 12 s on 4 vCPUs (Intel Xeon 6975P-C).", "pydefect, finite-size charge corrections, 34 runs: 2 to 3 s each on 4 vCPUs, summing to 78 s.", "Its runs, timed or not, include those on the perfect crystal, and the semilocal search for the defect's structures."]}}